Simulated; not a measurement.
{"formula": "TlMnCl3", "space_group": "Pm-3m", "property": "formation and cohesive energy", "units": {"formation energy": "eV per atom", "cohesive energy": "eV per atom"}, "notes": ["These energies are for 0 K, without zero-point motion, and without spin–orbit coupling unless their method names it.", "The starting structure is a calculated one from the Materials Project, with 5 atoms in the primitive cell.", "The ground states with a U are in r²SCAN+U+rVV10 (U = 1.7 eV on Mn) and PBE+U (U = 3.9 eV on Mn).", "Each ground state has the lowest of a few collinear magnetic orders, which needn't be the real crystal's.", "A method without structure_from relaxed the crystal itself. Its time sums all of its runs on this crystal, with any search of magnetic orders. A method with structure_from starts from that ground state, whose runs its time leaves out, and so does one with relaxed_again_from, which then relaxes the crystal by its own method. Runs on elements and free atoms, which many crystals share, are mostly left out too. Machines differ, so like runs' times can differ severalfold. K-points are counted before symmetry."], "caution": "Some of these results are doubtful; see the notes after them.", "calculated": {"the local density approximation": [{"method": "LDA", "program": "our DFT code", "notes": ["Its PAW files were made for PBE, and in tests two programs' LDA formation energies typically differed by 0.01 eV per atom, and by 0.02 in oxides."], "values": {"formation energy": -1.065}, "magnetic_order": "antiferromagnetic", "vCPU_hours": 0.076, "longest_run": "Our DFT code, LDA relaxation (5 atoms, 686 k-points, spin-polarised, 2 steps): 7 s on 4 vCPUs (AMD EPYC)"}], "GGAs": [{"method": "BLYP", "program": "our DFT code", "values": {"formation energy": -1.156}, "magnetic_order": "antiferromagnetic", "vCPU_hours": 0.068, "longest_run": "Our DFT code, BLYP single point with band energies (10 atoms, 5×5×5 k-mesh, bands at 21 k-points, spin-polarised): 8 s on 4 vCPUs (AMD EPYC)"}, {"method": "PBE", "program": "our DFT code", "values": {"formation energy": -1.095}, "magnetic_order": "antiferromagnetic", "vCPU_hours": 0.079, "longest_run": "Our DFT code, PBE relaxation (10 atoms, 4×4×4 k-mesh, spin-polarised, 5 steps): 7 s on 4 vCPUs (AMD EPYC)"}, {"method": "PBEsol", "program": "our DFT code", "values": {"formation energy": -1.036}, "magnetic_order": "antiferromagnetic", "vCPU_hours": 0.081, "longest_run": "Our DFT code, PBEsol relaxation (5 atoms, 5×5×5 k-mesh, spin-polarised, 5 steps): 6 s on 4 vCPUs (AMD EPYC)"}, {"method": "revPBE", "program": "our DFT code", "values": {"formation energy": -1.067}, "magnetic_order": "antiferromagnetic", "vCPU_hours": 0.071, "longest_run": "Our DFT code, revPBE relaxation (10 atoms, 4×4×4 k-mesh, spin-polarised, 5 steps): 7 s on 4 vCPUs (AMD EPYC)"}, {"method": "RPBE", "program": "our DFT code", "values": {"formation energy": -1.101}, "magnetic_order": "antiferromagnetic", "vCPU_hours": 0.071, "longest_run": "Our DFT code, RPBE single point with band energies (10 atoms, 5×5×5 k-mesh, bands at 21 k-points, spin-polarised): 8 s on 4 vCPUs (AMD EPYC)"}], "GGAs with dispersion forces": [{"method": "BEEF-vdW", "program": "VASP 6.6.1", "values": {"formation energy": -1.301}, "magnetic_order": "antiferromagnetic"}, {"method": "optB86b-vdW", "program": "VASP 6.6.1", "values": {"formation energy": -1.241}, "magnetic_order": "antiferromagnetic"}, {"method": "optB88-vdW", "program": "VASP 6.6.1", "values": {"formation energy": -1.298}, "magnetic_order": "antiferromagnetic"}, {"method": "PBE+D3", "program": "our DFT code", "caution": "Some of these results are doubtful; see the notes after them.", "values": {"formation energy": -1.252}, "magnetic_order": "antiferromagnetic", "vCPU_hours": 0.081, "longest_run": "Our DFT code, PBE+D3 single point with band energies (10 atoms, 6×6×6 k-mesh, bands at 20 k-points, spin-polarised): 8 s on 4 vCPUs (AMD EPYC)"}, {"method": "rev-vdW-DF2", "program": "VASP 6.6.1", "values": {"formation energy": -1.21}, "magnetic_order": "antiferromagnetic"}, {"method": "rVV10", "program": "VASP 6.6.1", "values": {"formation energy": -1.235}, "magnetic_order": "antiferromagnetic"}, {"method": "vdW-DF-cx", "program": "VASP 6.6.1", "values": {"formation energy": -1.179}, "magnetic_order": "antiferromagnetic", "notes_on_the_results": {"notes": ["Its formation energy is from hcp Tl (space group P6_3/mmc), antiferromagnetic fcc Mn (space group Fm-3m, not its usual form) and Cl₂ molecules."]}}, {"method": "vdW-DF2", "program": "VASP 6.6.1", "values": {"formation energy": -1.38}, "magnetic_order": "antiferromagnetic"}, {"method": "vdW-DF3-opt2", "program": "VASP 6.6.1", "values": {"formation energy": -1.223}, "magnetic_order": "antiferromagnetic", "notes_on_the_results": {"notes": ["Its formation energy is from hcp Tl (space group P6_3/mmc), antiferromagnetic fcc Mn (space group Fm-3m, not its usual form) and Cl₂ molecules."]}}], "meta-GGAs": [{"method": "LAK", "program": "VASP 6.6.1", "values": {"formation energy": -1.664}, "magnetic_order": "antiferromagnetic"}, {"method": "MS2", "program": "VASP 6.6.1", "values": {"formation energy": -1.197}, "magnetic_order": "antiferromagnetic", "notes_on_the_results": {"notes": ["Its formation energy is from hcp Tl (space group P6_3/mmc), antiferromagnetic distorted δ-Mn (space group I4/mmm, not its usual form) and Cl₂ molecules."]}}, {"method": "revTPSS", "program": "VASP 6.6.1", "notes": ["In our tests this functional took one or more elements, which it isn't run on, to energies that seem too low by over 0.1 eV per atom. A compound could do the same."], "values": {"formation energy": -1.081}, "magnetic_order": "antiferromagnetic"}, {"method": "r²SCAN", "program": "our DFT code", "values": {"formation energy": -1.47, "cohesive energy": 3.31}, "magnetic_order": "antiferromagnetic", "vCPU_hours": 0.093, "longest_run": "Our DFT code, r²SCAN single point with band energies (10 atoms, 6×6×6 k-mesh, bands at 20 k-points, spin-polarised): 9 s on 4 vCPUs (AMD EPYC)", "notes_on_the_results": {"notes": ["Its formation energy is from hcp Tl (space group P6_3/mmc), antiferromagnetic δ-Mn (space group Im-3m, lower in r²SCAN than its usual form) and Cl₂ molecules."]}}, {"method": "r²SCAN", "program": "VASP 6.6.1", "values": {"formation energy": -1.467, "cohesive energy": 3.3}, "magnetic_order": "antiferromagnetic", "notes_on_the_results": {"notes": ["Its formation energy is from hcp Tl (space group P6_3/mmc), antiferromagnetic δ-Mn (space group Im-3m, lower in r²SCAN than its usual form) and Cl₂ molecules."]}}, {"method": "r²SCAN+D3", "program": "our DFT code", "caution": "Some of these results are doubtful; see the notes after them.", "values": {"formation energy": -1.544}, "magnetic_order": "antiferromagnetic", "vCPU_hours": 0.099, "longest_run": "Our DFT code, r²SCAN+D3 single point with band energies (10 atoms, 6×6×6 k-mesh, bands at 20 k-points, spin-polarised): 10 s on 4 vCPUs (AMD EPYC)"}, {"method": "r²SCAN+D4", "program": "our DFT code", "values": {"formation energy": -1.539}, "magnetic_order": "antiferromagnetic", "vCPU_hours": 0.1, "longest_run": "Our DFT code, r²SCAN+D4 single point with band energies (10 atoms, 6×6×6 k-mesh, bands at 20 k-points, spin-polarised): 9 s on 4 vCPUs (AMD EPYC)"}, {"method": "r²SCAN+rVV10", "program": "our DFT code", "values": {"formation energy": -1.516, "cohesive energy": 3.47}, "magnetic_order": "antiferromagnetic", "vCPU_hours": 0.17, "longest_run": "Our DFT code, r²SCAN+rVV10 single point with band energies (10 atoms, 6×6×6 k-mesh, bands at 3 k-points, spin-polarised): 8 s on 4 vCPUs (AMD EPYC)", "notes_on_the_results": {"notes": ["Its formation energy is from hcp Tl (space group P6_3/mmc), antiferromagnetic δ-Mn (space group Im-3m, lower in r²SCAN+rVV10 than its usual form) and Cl₂ molecules."]}}, {"method": "SCAN", "program": "VASP 6.6.1", "values": {"formation energy": -1.424}, "magnetic_order": "antiferromagnetic"}, {"method": "r²SCAN+rVV10, corrected for spin–orbit coupling", "program": "our DFT code", "structure_from": "r²SCAN+rVV10", "spin_orbit_shift_from": {"formation energy": "r²SCAN+rVV10+SOC in our DFT code"}, "values": {"formation energy": -1.476}, "vCPU_hours": 0.49, "longest_run": "Our DFT code, r²SCAN+rVV10+SOC single point with band energies (10 atoms, 3×3×3 k-mesh, with a search for the band edges over many further k-points): 91 s on 16 vCPUs (AMD EPYC)", "notes_on_the_results": {"notes": ["Its formation energy is from hcp Tl (space group P6_3/mmc), antiferromagnetic δ-Mn (space group Im-3m, lower in r²SCAN+rVV10 than its usual form) and Cl₂ molecules."]}}, {"method": "r²SCAN, corrected for spin–orbit coupling", "program": "our DFT code", "structure_from": "r²SCAN", "spin_orbit_shift_from": {"formation energy": "r²SCAN+SOC in our DFT code"}, "values": {"formation energy": -1.43}, "vCPU_hours": 0.3, "longest_run": "Our DFT code, r²SCAN+SOC single point with band energies (10 atoms, 3×3×3 k-mesh, with a search for the band edges over many further k-points): 56 s on 16 vCPUs (AMD EPYC)", "notes_on_the_results": {"notes": ["Its formation energy is from hcp Tl (space group P6_3/mmc), antiferromagnetic δ-Mn (space group Im-3m, lower in r²SCAN than its usual form) and Cl₂ molecules."]}}], "functionals with a Hubbard U": [{"method": "PBE+U", "program": "our DFT code", "is_fitted_to_such_measurements": true, "notes": ["The reference energies of O₂, F₂, Cl₂ and each metal with a U, and most values of U, were fitted to measured formation enthalpies, which may have included this crystal's."], "values": {"formation energy": -1.457}, "magnetic_order": "antiferromagnetic", "vCPU_hours": 0.068, "longest_run": "Our DFT code, PBE+U relaxation (10 atoms, 5×5×5 k-mesh, spin-polarised, 4 steps): 8 s on 4 vCPUs (AMD EPYC)"}, {"method": "r²SCAN+U+rVV10", "program": "our DFT code", "is_fitted_to_such_measurements": true, "notes": ["The reference energies of O₂, F₂, Cl₂ and each metal with a U, and most values of U, were fitted to measured formation enthalpies, which may have included this crystal's."], "values": {"formation energy": -1.465}, "magnetic_order": "antiferromagnetic", "vCPU_hours": 0.17, "longest_run": "Our DFT code, r²SCAN+U+rVV10 relaxation (10 atoms, 6×6×6 k-mesh, spin-polarised, 4 steps): 15 s on 16 vCPUs (Intel Xeon)"}, {"method": "r²SCAN+U+rVV10, corrected for spin–orbit coupling", "program": "our DFT code", "structure_from": "r²SCAN+U+rVV10", "spin_orbit_shift_from": {"formation energy": "r²SCAN+U+rVV10+SOC in our DFT code"}, "is_fitted_to_such_measurements": true, "notes": ["The reference energies of O₂, F₂, Cl₂ and each metal with a U, and most values of U, were fitted to measured formation enthalpies, which may have included this crystal's."], "values": {"formation energy": -1.425}, "vCPU_hours": 0.73, "longest_run": "Our DFT code, r²SCAN+U+rVV10+SOC single point with band energies (10 atoms, 3×3×3 k-mesh, with a search for the band edges over many further k-points): 2.2 min on 16 vCPUs (AMD EPYC)"}], "hybrid functionals": [{"method": "B3LYP", "program": "our DFT code", "values": {"formation energy": -1.466}, "magnetic_order": "antiferromagnetic", "vCPU_hours": 0.64, "longest_run": "Our DFT code, B3LYP relaxation (5 atoms, 32 k-points, spin-polarised, 5 steps): 26 s on 16 vCPUs (AMD EPYC)"}, {"method": "HSE06", "program": "our DFT code", "values": {"formation energy": -1.41}, "magnetic_order": "antiferromagnetic", "vCPU_hours": 0.79, "longest_run": "Our DFT code, HSE06 single point (10 atoms, 16 k-points, spin-polarised): 43 s on 16 vCPUs (AMD EPYC)"}, {"method": "HSEsol", "program": "our DFT code", "values": {"formation energy": -1.406}, "magnetic_order": "antiferromagnetic", "vCPU_hours": 1.4, "longest_run": "Our DFT code, HSEsol relaxation (10 atoms, 16 k-points, spin-polarised, 4 steps): 2.2 min on 16 vCPUs (Intel Xeon)"}, {"method": "PBE0", "program": "our DFT code", "values": {"formation energy": -1.424}, "magnetic_order": "antiferromagnetic", "vCPU_hours": 0.83, "longest_run": "Our DFT code, PBE0 single point (10 atoms, 16 k-points, spin-polarised): 59 s on 16 vCPUs (AMD EPYC)"}, {"method": "r²SCAN0", "program": "our DFT code", "values": {"formation energy": -1.608}, "magnetic_order": "antiferromagnetic", "vCPU_hours": 0.74, "longest_run": "Our DFT code, r²SCAN0 relaxation (10 atoms, 16 k-points, spin-polarised, 4 steps): 30 s on 16 vCPUs (AMD EPYC)"}, {"method": "r²SCANh", "program": "our DFT code", "values": {"formation energy": -1.538}, "magnetic_order": "antiferromagnetic", "vCPU_hours": 0.78, "longest_run": "Our DFT code, r²SCANh relaxation (10 atoms, 16 k-points, spin-polarised, 4 steps): 39 s on 16 vCPUs (Intel Xeon)"}, {"method": "HSE06, corrected for spin–orbit coupling", "program": "our DFT code", "structure_from": "HSE06", "spin_orbit_shift_from": {"formation energy": "r²SCAN+SOC in our DFT code"}, "values": {"formation energy": -1.37}, "vCPU_hours": 0.4, "longest_run": "Our DFT code, r²SCAN+SOC single point with band energies (10 atoms, 3×3×3 k-mesh, with a search for the band edges over many further k-points): 77 s on 16 vCPUs (AMD EPYC)"}]}, "without_a_value": [{"methods": ["AM05 in VASP"], "why": "It ran, and gave no value of this that we count. Its report says: Elemental Cl couldn't be calculated in AM05, so there is no formation energy."}, {"methods": ["OFR2 in VASP"], "why": "Our set-up doesn't run it."}], "notes_on_the_results": {"notes_on_several_methods": [{"methods": ["BLYP", "PBE", "PBEsol", "revPBE", "RPBE", "BEEF-vdW"], "note": "Its formation energy is from hcp Tl (space group P6_3/mmc), α-Mn (space group I-43m, taken as ferrimagnetic, unlike the real metal) and Cl₂ molecules."}, {"methods": ["optB86b-vdW", "optB88-vdW", "PBE+D3", "rev-vdW-DF2", "revPBE+D3", "rVV10", "vdW-DF2", "revTPSS"], "note": "Its formation energy is from hcp Tl (space group P6_3/mmc), antiferromagnetic γ-Mn (space group I4/mmm, not its usual form) and Cl₂ molecules."}, {"methods": ["PBE+D3", "revPBE+D3", "r²SCAN+D3", "HSE06+D3"], "note": "D3's coefficients change steeply with this crystal's size, which may have given it a false cell, energy, modulus or magnetic order."}, {"methods": ["LAK", "r²SCAN+D3", "r²SCAN+D4", "SCAN", "B3LYP", "HSE06", "HSEsol", "PBE0", "r²SCAN0", "r²SCANh", "HSE06, corrected for spin–orbit coupling"], "note": "Its formation energy is from hcp Tl (space group P6_3/mmc), antiferromagnetic δ-Mn (space group Im-3m, not its usual form) and Cl₂ molecules."}]}}